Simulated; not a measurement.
{"formula": "Y2ScAl", "space_group": "Imm2", "property": "plasma frequency and Fermi velocity", "method": {"name": "r²SCAN", "program": "The DFT code and BoltzTraP2 26.3.1", "known_error": "In our tests on 28 metals, its plasma frequencies missed the measured ones by 13% in the median and were mostly too high, most of all in the magnets Fe and FeSn, at 1.7 and 2.6 times the measured."}, "notes": ["BoltzTraP2 interpolated the bands from 322 irreducible k-points. The sums over the Fermi surface are at 300 K, without spin–orbit coupling. The plasma frequency is Drude's, unscreened. All electrons are taken to have one mean free path λ, which isn't calculated. Correlations that make electrons heavier are left out."], "values": {"plasma_frequency_eV": 2.87, "rms_fermi_velocity_1e5_m_per_s": 2.97, "resistivity_times_mean_free_path_1e-16_ohm_m2": 18.7, "lowest_plasma_frequency_eV": 2.34, "highest_plasma_frequency_eV": 3.23, "resistivity_times_mean_free_path_along_best_axis_1e-16_ohm_m2": 15.7, "resistivity_times_mean_free_path_along_worst_axis_1e-16_ohm_m2": 25.9}, "structure": {"cell": {"a": 3.672, "b": 5.179, "c": 11.068}, "sites": [["Y", "2a", 0, 0, 0], ["Y", "2b", 0, 0.5, 0.2159], ["Sc", "2a", 0, 0, 0.4331], ["Al", "2b", 0, 0.5, 0.7292]], "relaxed_in": "r²SCAN", "starting_structure": "a calculated one from the Alexandria database"}, "ground_state": {"method": "r²SCAN", "program": "dft", "energy_above_hull_meV_per_atom": 41, "magnetic_order": "none"}, "notes_on_the_results": {"notes": ["The plasma frequency is 3.23 eV along a, 2.97 along b and 2.34 along c, with a root mean square of 2.87. On their own k-mesh, these sums have 0.94 states per eV and atom at the Fermi level.", "The resistivity times λ is 15.7 × 10⁻¹⁶ Ω m² along a, 17.2 along b and 25.9 along c, with a harmonic mean of 18.7."]}, "run_times": {"this_property": ["r²SCAN single point with band energies, 3 runs (4 atoms, 432 k-points): from 11 s (bands at 112 k-points) to 26 s (bands at 320 k-points) on 4 vCPUs (AMD EPYC), summing to 53 s.", "BoltzTraP2, band interpolation and Boltzmann transport, 2 runs (4 atoms): 2 s (4 bands, 112 irreducible k-points) and 3 s (5 bands, 322 irreducible k-points) on 4 vCPUs (AMD EPYC).", "Together these used 3.9 vCPU-minutes."]}}